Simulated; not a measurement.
{"material": "I4₁md NbP(103) on I4/mcm Mo₂B(101)", "family": "joints between two conductors", "design": {"substrate": "Mo2B", "film": "NbP", "fit": 1}, "method": "One abrupt interface between two stoichiometric slabs in vacuum, at 0 K, with the film strained to the substrate. Indices are on the axes of each space group's standard setting. Each crystal was relaxed beforehand in r²SCAN+rVV10 in VASP. The learned potential PET-MAD ranked its faces and endings, and with D3 chose the arrangement, and but for magnetic metals and some other magnets set the film's thinning and inner displacements and each slab's far face, which DFT holds as they are. r²SCAN+rVV10 in our DFT code (PAW, 480 eV, dipole correction) relaxed up to 6 Å on each side of the interface, and the same atoms of each slab alone, for up to three pairs of endings. The values are those of the pair with the highest work of separation less the cost of its two cuts, which is the potential's less what the bare slabs gain in DFT.", "check_against_measurements": {"summary": "The works were compared with published values for 30 pairs. The 6 pairs of solid elements, whose values rest on estimated surface energies, were 0.27 J/m² off (root mean square), but the 24 of a metal on a carbide, nitride or boride, mostly measured as liquid drops and then raised by 28% (the median by which the solid metals' calculated surface energies exceed their liquids' measured surface tensions), were 1.3 J/m² too high on average, and their differences hardly beat predicting none (1.15 against 1.26 J/m²). The work functions of 41 faces, nearly all of elements, were 0.31 eV off, and 0.11 eV too low on average. Works between other compounds, and the distance, are unchecked. About a fifth of the library was added after this comparison: most of its magnets, ordered alloys and semimetals, every crystal of over 24 atoms, and those with Pr, Nd or a noble gas.", "properties": {"work of separation": {"bar": "missed, with an error in a change of 1.18 J/m², against a bar of 0.45 and 1.44 for predicting no change", "least_change_taken_as_resolved": "1.45 J/m²"}, "contact potential": {"bar": "missed, with an error in a change of 0.41 eV, against a bar of 0.30 and 0.82 for predicting no change", "least_change_taken_as_resolved": "0.45 eV"}}}, "warnings": ["Nothing tests how far the two crystals would react in time, or whether this interface could be grown. Other faces, endings or oxygen contents can give very different values."], "substrate": {"formula": "Mo2B", "space_group": "I4/mcm", "lattice_lengths_A": [5.533, 5.533, 4.753], "face": "(101)", "cells_in_the_ending": 1, "outer_planes_before_relaxing": "MoB, Mo at 0.6 Å, MoB at 1.9 Å, Mo at 2.4 Å", "on_the_relaxed_bare_face": "each element's outermost atom lies at a depth of 0.0 Å for Mo and 0.3 Å for B", "bare_work_function_eV": 4.1}, "film": {"formula": "NbP", "space_group": "I4_1md", "lattice_lengths_A": [3.334, 3.334, 11.399], "face": "(103)", "cells_in_the_ending": 1, "outer_planes_before_relaxing": "P, NbP at 0.6 Å, Nb at 1.3 Å, P at 2.5 Å", "on_the_relaxed_bare_face": "each element's outermost atom lies at a depth of 0.0 Å for P and 0.7 Å for Nb", "note": "The lattice lengths are the unstrained crystal's, and the bare levels the strained film's.", "bare_work_function_eV": 4.98}, "fit": "4 cells of NbP(103) on 5 of Mo₂B(101), with [33-1] along [1-3-1], in 100.9 Å² and 185 atoms; the film is strained by +0.5% and −0.7% in the plane and +0.2% along its normal", "values": {"work_of_separation_J_per_m2": 3.72, "shortest_distance_across_A": 2.02, "contact_potential_eV": 0.88}, "standard_errors": {}, "definitions": {"work_of_separation_J_per_m2": "The energy to part the interface into two relaxed slabs, with the film still strained.", "shortest_distance_across_A": "The shortest distance between an atom of the substrate and one of the film.", "contact_potential_eV": "The film's work function less the substrate's, on the bare faces that join."}, "search": ["the learned potential PET-MAD, with D3's dispersion, relaxed 32 placings, and has a work of separation of 3.80 J/m² for this one", "Mo₂B ends, before relaxing and in one cell of its face, in MoB, Mo at 0.6 Å, MoB at 1.9 Å, Mo at 2.4 Å", "NbP ends, before relaxing and in one cell of its face, in P, NbP at 0.6 Å, Nb at 1.3 Å, P at 2.5 Å"], "other_endings": [], "bonding": "shortest distance across 2.02 Å (P–B, the film's atom first); contacts within 1.17 times their covalent radii and 0.7 Å of both atoms' shortest: P–B 1.0 per nm² at 2.02 Å, P–Mo 16.8 per nm² at 2.31–2.98 Å, Nb–B 1.0 per nm² at 2.42 Å, Nb–Mo 6.9 per nm² at 2.58–3.14 Å", "structure": {"cell_A": [[-7.922, 4.409, 0.0], [-7.046, -8.817, 0.0], [0.0, 0.0, 38.4]], "symbols": "Mo B Mo Mo B Mo Mo B Mo Mo B Mo Mo B Mo Mo B Mo Mo B Mo Mo B Mo Mo B Mo Mo B Mo Mo B Mo Mo B Mo Mo B Mo Mo B Mo Mo B Mo Mo B Mo Mo B Mo Mo B Mo Mo B Mo Mo B Mo Mo B Mo Mo B Mo Mo B Mo Mo B Mo Mo B Mo Mo B Mo Mo B Mo Mo B Mo Mo B Mo Mo B Mo Mo B Mo Mo B Mo Mo B Mo Mo B Mo Mo B Mo Nb Nb P P Nb Nb P P Nb Nb P P Nb Nb P P Nb Nb P P Nb Nb P P Nb Nb P P Nb Nb P P Nb Nb P P Nb Nb P P Nb Nb P P Nb Nb P P Nb Nb P P Nb Nb P P Nb Nb P P Nb Nb P P Nb Nb P P Nb Nb P P Nb Nb P P Nb Nb P P", "substrate_atoms": 105, "positions_from_the_learned_potential_A": [[-8.1, -0.52, 7.44], [-8.35, -2.83, 7.74], [-5.97, -2.18, 7.88], [-7.09, -4.27, 9.06], [-9.33, -3.56, 9.26], [-8.26, -1.54, 9.69], [-6.01, -2.28, 10.86], [-4.91, -0.24, 11.24], [-8.39, -4.04, 11.45], [-8.36, -1.69, 12.67], [-6.07, -1.13, 12.96], [-6.15, -3.49, 13.25], [-8.45, -4.09, 14.46], [-7.26, -2.02, 14.73], [-4.99, -1.53, 15.08], [-6.33, -3.53, 16.31], [-8.65, -3.02, 16.69], [-7.39, -0.98, 16.9], [-5.03, -1.48, 18.2], [-9.69, -3.83, 18.05], [-7.55, -3.46, 18.71], [-13.92, -4.93, 7.44], [-7.12, 1.58, 7.74], [-4.74, 2.23, 7.88], [-5.86, 0.14, 9.06], [-8.1, 0.85, 9.26], [-7.03, 2.87, 9.69], [-4.78, 2.12, 10.86], [-10.73, -4.65, 11.24], [-7.16, 0.37, 11.45], [-7.13, 2.72, 12.67], [-11.88, -5.54, 12.96], [-4.92, 0.92, 13.25], [-7.23, 0.3, 14.49], [-6.01, 2.4, 14.66], [-10.79, -5.91, 15.05], [-5.03, 0.85, 16.17], [-7.51, 1.38, 16.7], [-6.18, 3.39, 16.78], [-10.85, -5.96, 18.04], [-8.43, 0.59, 18.1], [-6.09, 1.14, 18.43], [-3.53, -0.52, 7.44], [-3.77, -2.83, 7.74], [-9.32, 2.23, 7.88], [-10.44, 0.14, 9.06], [-4.75, -3.56, 9.26], [-3.68, -1.54, 9.69], [-9.35, 2.12, 10.86], [-0.34, -0.24, 11.24], [-3.81, -4.04, 11.45], [-3.78, -1.69, 12.67], [-1.49, -1.13, 12.96], [-9.5, 0.92, 13.25], [-3.89, -4.09, 14.49], [-2.69, -2.01, 14.71], [-8.34, 2.89, 15.06], [-9.67, 0.86, 16.22], [-4.07, -3.04, 16.69], [-2.74, -0.99, 16.88], [-8.46, 2.85, 18.37], [-5.08, -3.87, 18.09], [-2.84, -3.37, 18.62], [-9.34, -4.93, 7.44], [-9.58, -7.24, 7.74], [-7.2, -6.59, 7.88], [-1.28, 0.14, 9.06], [-3.52, 0.85, 9.26], [-9.49, -5.95, 9.69], [-7.24, -6.69, 10.86], [-6.15, -4.65, 11.24], [-2.58, 0.37, 11.45], [-9.59, -6.1, 12.67], [-7.31, -5.54, 12.96], [-7.39, -7.9, 13.25], [-2.65, 0.3, 14.47], [-8.49, -6.44, 14.7], [-6.23, -5.91, 15.06], [-7.53, -7.99, 16.24], [-2.76, 1.35, 16.62], [-8.56, -5.36, 16.8], [-6.28, -6.03, 18.11], [-3.76, 0.6, 18.03], [-8.62, -7.5, 18.65], [-4.76, -4.93, 7.44], [-12.93, -2.83, 7.74], [-10.55, -2.18, 7.88], [-11.67, -4.27, 9.06], [-13.91, -3.56, 9.26], [-4.92, -5.95, 9.69], [-10.59, -2.28, 10.86], [-9.49, -0.24, 11.24], [-12.97, -4.04, 11.45], [-5.02, -6.1, 12.67], [-10.65, -1.13, 12.96], [-10.73, -3.49, 13.25], [-13.05, -4.1, 14.45], [-11.84, -2.01, 14.68], [-9.56, -1.49, 15.05], [-10.85, -3.55, 16.15], [-13.19, -3.06, 16.59], [-11.93, -0.99, 16.84], [-9.71, -1.52, 18.18], [-14.31, -3.93, 18.17], [-12.04, -3.52, 18.47], [-11.95, -5.42, 30.87], [-8.26, 3.16, 30.46], [-10.18, -3.64, 30.96], [-13.67, -3.88, 30.1], [-9.88, -5.27, 28.86], [-6.06, 3.32, 28.16], [-8.62, 3.12, 28.1], [-11.39, -3.72, 27.52], [-7.44, -8.42, 26.26], [-10.91, -5.34, 25.63], [-6.4, 3.28, 25.63], [-1.73, -1.36, 25.01], [-13.14, -3.84, 23.76], [-1.47, 0.32, 23.12], [-11.23, -5.39, 23.08], [-7.46, 3.27, 22.57], [-10.94, -3.69, 21.23], [-14.22, -3.92, 20.57], [-1.77, 0.07, 20.62], [-12.35, -5.5, 19.93], [-4.68, 0.09, 30.87], [-8.04, -0.14, 30.46], [-9.96, -6.95, 30.96], [-6.41, 1.63, 30.1], [-2.61, 0.24, 28.86], [-5.84, 0.01, 28.16], [-8.4, -0.18, 28.1], [-4.12, 1.79, 27.52], [-8.1, 1.5, 26.26], [-3.65, 0.17, 25.63], [-6.18, -0.03, 25.63], [-9.43, -0.26, 25.0], [-5.89, 1.68, 23.77], [-9.16, 1.44, 23.12], [-3.98, 0.16, 23.12], [-7.24, -0.09, 22.61], [-3.62, 1.85, 21.17], [-6.93, 1.64, 20.84], [-9.39, 1.52, 20.55], [-5.04, 0.0, 20.23], [-4.46, -3.22, 30.87], [-7.82, -3.45, 30.46], [-2.7, -1.44, 30.96], [-6.19, -1.68, 30.1], [-10.31, 1.34, 28.86], [-5.62, -3.3, 28.16], [-8.18, -3.49, 28.1], [-3.9, -1.51, 27.52], [-7.88, -1.81, 26.26], [-3.43, -3.14, 25.63], [-5.96, -3.33, 25.63], [-9.21, -3.57, 24.98], [-5.65, -1.65, 23.78], [-8.94, -1.88, 23.11], [-3.75, -3.22, 23.14], [-7.01, -3.4, 22.6], [-3.5, -1.57, 21.29], [-6.69, -1.72, 20.8], [-9.15, -1.98, 20.55], [-4.92, -3.31, 20.01], [-12.17, -2.11, 30.87], [-7.6, -6.76, 30.46], [-10.4, -0.33, 30.96], [-5.97, -4.98, 30.1], [-10.1, -1.97, 28.86], [-5.4, -6.6, 28.16], [-7.96, -6.8, 28.1], [-11.61, -0.41, 27.52], [-7.66, -5.11, 26.26], [-11.13, -2.04, 25.63], [-5.74, -6.64, 25.63], [-8.99, -6.86, 24.99], [-5.45, -4.97, 23.77], [-8.72, -5.2, 23.06], [-11.45, -2.08, 23.11], [-6.82, -6.76, 22.53], [-11.07, -0.37, 21.24], [-6.52, -5.03, 20.79], [-8.98, -5.21, 20.32], [-12.57, -2.01, 20.14]], "relaxed_positions_A": [[-8.1, -0.52, 7.44], [-8.35, -2.83, 7.74], [-5.97, -2.18, 7.88], [-7.09, -4.27, 9.06], [-9.33, -3.56, 9.26], [-8.26, -1.54, 9.69], [-6.01, -2.28, 10.86], [-4.91, -0.24, 11.24], [-8.39, -4.04, 11.45], [-8.36, -1.69, 12.67], [-6.07, -1.13, 12.96], [-6.15, -3.49, 13.25], [-8.45, -4.08, 14.47], [-7.24, -2.0, 14.72], [-4.99, -1.52, 15.09], [-6.33, -3.53, 16.3], [-8.64, -3.02, 16.69], [-7.4, -0.98, 16.9], [-5.05, -1.47, 18.2], [-9.7, -3.81, 18.05], [-7.58, -3.5, 18.73], [-13.92, -4.93, 7.44], [-7.12, 1.58, 7.74], [-4.74, 2.23, 7.88], [-5.86, 0.14, 9.06], [-8.1, 0.85, 9.26], [-7.03, 2.87, 9.69], [-4.78, 2.12, 10.86], [-10.73, -4.65, 11.24], [-7.16, 0.37, 11.45], [-7.13, 2.72, 12.67], [-11.88, -5.54, 12.96], [-4.92, 0.92, 13.25], [-7.23, 0.31, 14.5], [-6.0, 2.4, 14.66], [-10.78, -5.93, 15.06], [-5.02, 0.85, 16.18], [-7.49, 1.39, 16.68], [-6.18, 3.39, 16.78], [-10.84, -5.94, 18.12], [-8.42, 0.61, 18.13], [-6.11, 1.12, 18.44], [-3.53, -0.52, 7.44], [-3.77, -2.83, 7.74], [-9.32, 2.23, 7.88], [-10.44, 0.14, 9.06], [-4.75, -3.56, 9.26], [-3.68, -1.54, 9.69], [-9.35, 2.12, 10.86], [-0.34, -0.24, 11.24], [-3.81, -4.04, 11.45], [-3.78, -1.69, 12.67], [-1.49, -1.13, 12.96], [-9.5, 0.92, 13.25], [-3.89, -4.09, 14.5], [-2.67, -2.01, 14.71], [-8.34, 2.89, 15.07], [-9.66, 0.88, 16.24], [-4.07, -3.04, 16.68], [-2.75, -0.98, 16.89], [-8.46, 2.86, 18.39], [-5.11, -3.88, 18.12], [-2.86, -3.4, 18.64], [-9.34, -4.93, 7.44], [-9.58, -7.24, 7.74], [-7.2, -6.59, 7.88], [-1.28, 0.14, 9.06], [-3.52, 0.85, 9.26], [-9.49, -5.95, 9.69], [-7.24, -6.69, 10.86], [-6.15, -4.65, 11.24], [-2.58, 0.37, 11.45], [-9.59, -6.1, 12.67], [-7.31, -5.54, 12.96], [-7.39, -7.9, 13.25], [-2.64, 0.31, 14.5], [-8.47, -6.43, 14.69], [-6.23, -5.91, 15.07], [-7.53, -7.98, 16.23], [-2.78, 1.36, 16.65], [-8.57, -5.38, 16.8], [-6.28, -6.05, 18.11], [-3.76, 0.61, 18.1], [-8.61, -7.52, 18.68], [-4.76, -4.93, 7.44], [-12.93, -2.83, 7.74], [-10.55, -2.18, 7.88], [-11.67, -4.27, 9.06], [-13.91, -3.56, 9.26], [-4.92, -5.95, 9.69], [-10.59, -2.28, 10.86], [-9.49, -0.24, 11.24], [-12.97, -4.04, 11.45], [-5.02, -6.1, 12.67], [-10.65, -1.13, 12.96], [-10.73, -3.49, 13.25], [-13.05, -4.1, 14.46], [-11.84, -2.0, 14.69], [-9.56, -1.5, 15.06], [-10.85, -3.54, 16.16], [-13.19, -3.07, 16.58], [-11.92, -0.99, 16.85], [-9.7, -1.51, 18.2], [-14.33, -3.94, 18.18], [-12.04, -3.54, 18.46], [-11.9, -5.44, 30.91], [-8.21, 3.14, 30.5], [-10.14, -3.66, 31.0], [-13.63, -3.9, 30.14], [-9.83, -5.29, 28.9], [-6.01, 3.3, 28.2], [-8.58, 3.1, 28.14], [-11.34, -3.74, 27.56], [-7.4, -8.44, 26.3], [-10.87, -5.36, 25.67], [-6.35, 3.26, 25.67], [-1.69, -1.38, 25.04], [-13.1, -3.87, 23.79], [-1.43, 0.3, 23.16], [-11.18, -5.42, 23.12], [-7.41, 3.23, 22.6], [-10.92, -3.75, 21.26], [-14.2, -3.92, 20.59], [-1.74, 0.1, 20.68], [-12.35, -5.51, 20.0], [-4.64, 0.07, 30.91], [-7.99, -0.16, 30.5], [-9.92, -6.97, 31.0], [-6.36, 1.61, 30.14], [-2.57, 0.22, 28.9], [-5.79, -0.01, 28.2], [-8.36, -0.21, 28.14], [-4.08, 1.77, 27.56], [-8.06, 1.48, 26.3], [-3.6, 0.15, 25.67], [-6.13, -0.05, 25.67], [-9.39, -0.28, 25.03], [-5.85, 1.65, 23.8], [-9.13, 1.42, 23.13], [-3.94, 0.12, 23.15], [-7.23, -0.12, 22.63], [-3.62, 1.81, 21.22], [-6.95, 1.6, 20.82], [-9.4, 1.52, 20.55], [-5.07, -0.03, 20.25], [-4.42, -3.24, 30.91], [-7.77, -3.47, 30.5], [-2.65, -1.46, 31.0], [-6.14, -1.7, 30.14], [-10.27, 1.32, 28.9], [-5.58, -3.32, 28.2], [-8.14, -3.51, 28.14], [-3.86, -1.53, 27.56], [-7.84, -1.83, 26.3], [-3.38, -3.16, 25.67], [-5.91, -3.35, 25.67], [-9.17, -3.59, 25.02], [-5.63, -1.67, 23.8], [-8.92, -1.91, 23.13], [-3.72, -3.22, 23.15], [-6.98, -3.42, 22.6], [-3.48, -1.57, 21.29], [-6.71, -1.72, 20.77], [-9.16, -2.07, 20.55], [-4.91, -3.29, 20.05], [-12.12, -2.13, 30.91], [-7.55, -6.78, 30.5], [-10.36, -0.35, 31.0], [-5.92, -5.0, 30.14], [-10.05, -1.99, 28.9], [-5.36, -6.62, 28.2], [-7.92, -6.82, 28.14], [-11.56, -0.43, 27.56], [-7.62, -5.13, 26.3], [-11.09, -2.06, 25.67], [-5.7, -6.66, 25.67], [-8.95, -6.88, 25.03], [-5.41, -4.99, 23.8], [-8.68, -5.22, 23.11], [-11.41, -2.1, 23.13], [-6.78, -6.77, 22.56], [-11.05, -0.41, 21.25], [-6.5, -5.06, 20.77], [-8.95, -5.3, 20.34], [-12.55, -2.07, 20.17]], "largest_force_eV_per_A": 0.037}, "run_times": ["structure search with the learned potential PET-MAD and D3 (185 atoms): 301 s on 16 vCPUs (AMD EPYC).", "r²SCAN+rVV10 relaxation of a slab in our DFT code, 3 runs (80 to 185 atoms): 34 to 264 s each on 16 vCPUs (AMD EPYC).", "r²SCAN+rVV10 single point of a slab in our DFT code (185 atoms): 368 s on 60 vCPUs (Intel Xeon).", "r²SCAN+rVV10 single point of a slab in our DFT code, 2 runs (80 to 105 atoms): 87 to 104 s each on 16 vCPUs (AMD EPYC, Intel Xeon)."]}